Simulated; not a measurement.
{"formula": "MgCd3O4", "space_group": "Pmmm", "property": "point defect", "of": {"defect": "Mg vacancy"}, "method": {"name": "HSE06 supercell at one k-point, with the atoms held where r²SCAN left them after a search in PBEsol, and corrected for its size", "program": "VASP 6.6.1, with our DFT code for the band gap and the permittivities, and pydefect 0.10.1 for the correction"}, "notes": ["Charges from +4 to −2 were calculated, in a supercell of 80 atoms whose images lie 10.3 Å apart. There, at one mean-value k-point, away from Γ, VASP relaxed 34 defect structures with PBEsol, and then, with r²SCAN, the best at each charge that the defect held. A relaxation stops, often at its first step in the second functional, once it is predicted to gain under 4 meV more in the first or 8 meV in the second, and that gain is counted. One that runs out of steps may have up to 50 meV left. The size correction (after Kumagai and Oba) uses a static permittivity of 17 to 71 by axis.", "Only the nearest neighbours are listed, so longer bonds may be left out.", "The remaining notes are on the crystal's structure and ground state.", "The gap of an oxide of Zn, Cd, In or tetravalent Sn in r²SCAN is often half the real one."], "caution": "Some of these results are doubtful; see the notes after them.", "structure": {"cell": {"a": 3.233, "b": 4.614, "c": 6.56}, "sites": [["Mg", "1a", 0, 0, 0], ["Cd", "1c", 0, 0, 0.5], ["Cd", "2t", 0.5, 0.5, 0.2448], ["O", "1e", 0, 0.5, 0], ["O", "1g", 0, 0.5, 0.5], ["O", "2s", 0.5, 0, 0.2247]], "relaxed_in": "r²SCAN", "starting_structure": "a calculated one from the Open Quantum Materials Database"}, "values": {"host_band_gap_eV": 1.29, "stable_charges": [2, -2], "further_charges_may_be_stable": true, "transition_levels": [{"charges": "+2/-2", "above_valence_band_eV": 0.14, "below_conduction_band_eV": 1.15}]}, "ground_state": {"method": "r²SCAN", "program": "our DFT code", "energy_above_hull_meV_per_atom": 66, "magnetic_order": "none"}, "notes_on_the_results": {"notes": ["VASP then ran HSE06 on three of the defect's structures and on the perfect cell, with the atoms held. Those are the states that were stable in r²SCAN or might become so, and the hybrid hasn't tested any other charge. The valence-band top is the perfect cell's highest level, moved by r²SCAN's step from its k-point to the true top, and the gap of 1.3 eV is HSE06's by our DFT code.", "As the Fermi level rises through the gap, the defect's charge goes from +2 to −2. (+2/−2) lies 0.14 eV above the valence-band top and 1.15 eV below the conduction-band bottom. It takes more than one electron at once (negative U), and there the charge +1 lies at most 0.42 eV higher (as −2 with free holes), 0 lies 0.07 eV higher and −1 lies 0.09 eV higher by a hydrogen-like estimate.", "Counting from the valence-band top, the study from r²SCAN's energies, in the same gap, has (+2/−2) at 0.08 eV.", "At a charge of −2, its 6 nearest O (at first 2.19 to 2.31 Å away) move about 0.3 Å outwards. At a charge of +2, one O atom nearby moves 1.8 Å, into the empty site, and then has 2 O at 1.48 Å.", "At a charge of +2, HSE06 leaves a force of 1.3 eV/Å, net of any in the perfect cell, on an atom, so that state might gain up to some tenths of an eV by relaxing.", "At a charge of 0 or above, the vacancy's holes can bond the anions around it in many ways. So further starting structures brought those anions together, or moved one towards the empty site. The most promising new structures, if any, were also relaxed in r²SCAN, and count where it finds them clearly lower. A still lower one isn't ruled out. That near the valence-band top, and at so high a charge, (+2/−2) may not lie in the gap at all, given the error of the correction for the cell's size.", "Another form of this crystal is 5 meV per atom lower, so this one may be unstable to a distortion that this supercell can't hold."], "on_the_method": {"known_error": "This sort of defect wasn't checked systematically, but donors' levels deeper than 0.1 eV were 0.3 eV from measured ones on average, and anion vacancies' 0.5 eV."}}, "run_times": {"this_property": ["Our DFT code, r²SCAN single point (8 atoms, 96 k-points): 7 s on 4 vCPUs (Intel Xeon).", "Our DFT code, HSE06 single point with band energies (8 atoms, 144 k-points, bands at 3 k-points): 56 s on 16 vCPUs (Intel Xeon).", "Our DFT code, r²SCAN single point with band energies (8 atoms, 250 k-points, bands at 4 k-points): 12 s on 4 vCPUs (Intel Xeon).", "Our DFT code, r²SCAN DFPT Γ-point phonons, permittivity and Born charges with their ground state (8 atoms, 360 k-points, further k-points of its own for the field's response): 77 s on 16 vCPUs (Intel Xeon).", "Our DFT code, r²SCAN DFPT Γ-point phonons with their ground state (8 atoms, 1,540 k-points): 74 s on 16 vCPUs (Intel Xeon).", "pydefect, finite-size charge corrections, 33 runs: 2 to 4 s each on 4 vCPUs, summing to 89 s.", "Its runs, timed or not, include those on the perfect crystal, and the semilocal search for the defect's structures."]}}